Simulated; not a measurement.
{"material": "amorphous La₀.₆Ta₀.₄O₁.₉ on monolayer MoS₂", "family": "amorphous insulators on monolayer channels", "design": {"channel": "MoS2", "host": "La", "guest": "Ta", "share": 0.4, "nitrogen": 0}, "what": "one periodic stack of amorphous La₀.₆Ta₀.₄O₁.₉ and monolayer MoS₂, with two interfaces", "formula": "La22Mo12Ta14H8O72S24", "method": "A stack is periodic, with one perfect trigonal prismatic sheet of 12 formula units between the two faces of a film of the insulator. The film was melted and quenched alone by the learned potential PET-MAD, with every mass set to 25 u, and four hydrogens on each face, which extra anions balance (two H₂O in an oxide). Restraints kept it within 21 Å, the anions apart, and each hydrogen on an anion near its face. That potential, with D3's dispersion, laid the sheet on the film and set the stack's height. Then r²SCAN+rVV10 relaxed its atoms for up to about eight steps at Γ, and r²SCAN at one other k-point lined up the sheet and the film's middle by the potentials at their atoms. The insulator's edges are medians over 6 cells of the glass alone, which PET-MAD quenched and r²SCAN relaxed. They are from PBE0 with 1/ε∞ of exact exchange, in one snapshot of PET-MAD's zero-point and 300 K vibrations. The sheet is cut from the 2H crystal, as r²SCAN+rVV10 relaxes that. Its edges are the free sheet's in HSE06, each moved as spin–orbit coupling moves r²SCAN's. The code is our DFT code, but for the crystal, the spin–orbit shifts and the glass's ε∞, which are VASP's.", "check_against_measurements": {"summary": "This method failed its check, against 20 barriers for holes by photoemission on MoS₂ and WS₂ of one or more layers. A change of insulator was 1.31 eV off (root mean square), where 0.5 was allowed and predicting no change gives 1.28. The values were 1.0 eV off, and the worst, one each of TiO₂ and ZnO, 2.5 eV. Three changes of channel on silica were 0.95 eV off, against 0.57. Six conduction edges by internal photoemission were from 0.4 eV too low to 1.4 eV too high. These figures are from before hydrogen was tethered to the anions in the melt. The channel's gap, which the barrier for electrons subtracts, is unchecked, as are the density, the permittivity and the bonds.", "properties": {}}, "caveats": ["The barriers rest on the dipoles of the film's faces, which the potential and the assumed amount of hydrogen set, and the standard errors leave that out. The potential feels no long-range field, and nothing keeps a film unpolarised. So a stack's barriers are for the film's middle, between faces whose own can differ by 2 eV. An insulator that is grown on a sheet may meet it quite differently, and its screening of the sheet's gap isn't included.", "A stack has a gap if r²SCAN gives it over 0.3 eV at its one k-point. The others are averaged in, and the mean is unsound if they are the majority.", "By our own rule, a cell is partly crystallised if its cations' strongest Bragg peak is over half a perfect crystal's. Glassy ones have 0.15 to 0.4 of it, and some lie between.", "The hybrid's gaps of these glasses can miss those of real films by about 2 eV either way. Silica's is 9.9 eV against a measured 8.9 (Afanas'ev and Stesmans, 2000).", "The quick quench leaves defects in some films, such as molecules of water, or silicon with under four anions."], "this_stack": {"electron_barrier_ev": 3.336, "hole_barrier_ev": 0.449, "r2scan_gap_at_one_k_point_ev": 1.592}, "mean_of_all_stacks": {"electron_barrier_ev": 3.2, "hole_barrier_ev": 0.585, "percent_with_a_gap": 100.0}, "partly_crystallised": false, "strongest_bragg_peak_of_the_cations": 0.449, "closest_pair_across_without_hydrogen": {"atoms": "S–O", "angstrom": 2.87}, "hydrogens_on_no_anion": 0, "oxygens_with_two_or_more_hydrogens": 1, "quench_ps": 15.0, "structure_from_learned_potential": {"lattice_angstrom": [[11.0, 0.0, 0.0], [-5.5, 9.526, 0.0], [0.0, 0.0, 25.611]], "sites_fractional": [["Mo", 0.1788, 0.6477, 0.0635], ["S", 0.8455, 0.3165, 0.0025], ["S", 0.8442, 0.3145, 0.1242], ["Mo", 0.3453, 0.9837, 0.0631], ["S", 0.012, 0.647, 0.0044], ["S", 0.0127, 0.6497, 0.1246], ["Mo", 0.1775, 0.149, 0.063], ["S", 0.8461, 0.816, 0.0021], ["S", 0.8446, 0.8162, 0.1236], ["Mo", 0.3443, 0.4818, 0.0627], ["S", 0.0113, 0.1486, 0.0024], ["S", 0.0114, 0.1485, 0.1238], ["Mo", 0.5122, 0.8166, 0.0621], ["S", 0.1774, 0.4813, 0.0024], ["S", 0.1787, 0.4815, 0.124], ["Mo", 0.5116, 0.3165, 0.0624], ["S", 0.1775, 0.982, 0.0025], ["S", 0.1774, 0.9836, 0.1239], ["Mo", 0.6793, 0.6505, 0.0627], ["S", 0.3435, 0.315, 0.0021], ["S", 0.345, 0.3162, 0.1232], ["Mo", 0.8454, 0.9826, 0.0628], ["S", 0.5117, 0.6494, 0.0015], ["S", 0.5116, 0.6503, 0.123], ["Mo", 0.6785, 0.1503, 0.0625], ["S", 0.3441, 0.8169, 0.0025], ["S", 0.3468, 0.8149, 0.1229], ["Mo", 0.8456, 0.4815, 0.0642], ["S", 0.5114, 0.1495, 0.0018], ["S", 0.5141, 0.1529, 0.1228], ["Mo", 0.0115, 0.8158, 0.0634], ["S", 0.682, 0.4843, 0.0028], ["S", 0.6775, 0.4835, 0.1236], ["Mo", 0.0112, 0.3146, 0.0634], ["S", 0.6792, 0.9841, 0.002], ["S", 0.678, 0.9836, 0.1228], ["O", 0.8939, 0.6914, 0.7887], ["O", 0.2788, 0.5558, 0.3709], ["La", 0.7788, 0.597, 0.8714], ["O", 0.7178, 0.8418, 0.2506], ["O", 0.5637, 0.832, 0.3395], ["O", 0.5138, 0.0998, 0.401], ["O", 0.6842, 0.973, 0.5966], ["O", 0.8867, 0.4693, 0.4786], ["Ta", 0.0619, 0.6176, 0.5145], ["Ta", 0.178, 0.2721, 0.7796], ["La", 0.6788, 0.4505, 0.5413], ["Ta", 0.8444, 0.5934, 0.7251], ["O", 0.1725, 0.5493, 0.4801], ["O", 0.0884, 0.8298, 0.6267], ["O", 0.7978, 0.2396, 0.4173], ["Ta", 0.8931, 0.7399, 0.6155], ["La", 0.2305, 0.969, 0.7371], ["O", 0.3745, 0.1762, 0.3134], ["La", 0.0535, 0.3682, 0.4175], ["O", 0.2249, 0.3441, 0.8466], ["La", 0.4295, 0.5844, 0.8692], ["Ta", 0.2457, 0.2515, 0.4934], ["O", 0.2175, 0.8013, 0.5332], ["O", 0.4676, 0.1035, 0.7464], ["O", 0.6772, 0.7275, 0.8439], ["O", 0.7795, 0.3952, 0.7361], ["Ta", 0.1335, 0.6894, 0.8661], ["Ta", 0.0312, 0.0525, 0.3528], ["O", 0.2996, 0.1238, 0.6678], ["O", 0.794, 0.5362, 0.6432], ["La", 0.3711, 0.3939, 0.343], ["Ta", 0.4846, 0.5741, 0.7165], ["O", 0.4218, 0.8114, 0.4239], ["O", 0.1049, 0.2461, 0.3525], ["O", 0.2915, 0.1113, 0.492], ["O", 0.3888, 0.4206, 0.5255], ["O", 0.4461, 0.6893, 0.576], ["O", 0.8717, 0.8918, 0.5884], ["O", 0.3157, 0.8231, 0.7069], ["La", 0.1965, 0.9231, 0.2853], ["Ta", 0.6404, 0.7928, 0.5675], ["La", 0.2837, 0.4193, 0.61], ["La", 0.5651, 0.979, 0.7069], ["O", 0.9574, 0.7559, 0.3234], ["O", 0.438, 0.9675, 0.6143], ["O", 0.5322, 0.4527, 0.8929], ["O", 0.4023, 0.5994, 0.7811], ["La", 0.2667, 0.0396, 0.5868], ["O", 0.0451, 0.0171, 0.2841], ["O", 0.606, 0.7683, 0.7079], ["O", 0.3411, 0.7045, 0.2741], ["La", 0.8341, 0.2746, 0.8022], ["O", 0.2755, 0.6656, 0.8955], ["O", 0.3447, 0.3468, 0.7429], ["Ta", 0.7501, 0.3887, 0.4171], ["La", 0.6607, 0.9926, 0.4267], ["O", 0.961, 0.2351, 0.8791], ["O", 0.8019, 0.5908, 0.4034], ["O", 0.0118, 0.7316, 0.9008], ["O", 0.0221, 0.5239, 0.8301], ["O", 0.362, 0.9715, 0.22], ["O", 0.6646, 0.1481, 0.2815], ["Ta", 0.3612, 0.7408, 0.3454], ["La", 0.4204, 0.6063, 0.4598], ["La", 0.5316, 0.2921, 0.6901], ["La", 0.3003, 0.9317, 0.4469], ["Ta", 0.5246, 0.1541, 0.332], ["O", 0.9593, 0.4918, 0.3706], ["O", 0.7481, 0.0465, 0.7698], ["O", 0.7164, 0.353, 0.857], ["La", 0.7111, 0.7214, 0.3345], ["O", 0.2883, 0.3577, 0.4312], ["O", 0.6778, 0.6457, 0.5814], ["O", 0.6519, 0.8165, 0.4962], ["O", 0.6379, 0.5416, 0.739], ["O", 0.6045, 0.3522, 0.4606], ["O", 0.021, 0.6086, 0.7034], ["O", 0.2187, 0.8071, 0.81], ["La", 0.2679, 0.7352, 0.6218], ["O", 0.8714, 0.7705, 0.6911], ["O", 0.0837, 0.0756, 0.7765], ["O", 0.5363, 0.5367, 0.2809], ["O", 0.0615, 0.3405, 0.7557], ["O", 0.478, 0.4677, 0.6551], ["O", 0.7992, 0.2563, 0.5658], ["La", 0.5383, 0.8996, 0.2432], ["O", 0.1517, 0.0024, 0.3839], ["O", 0.5277, 0.2337, 0.5814], ["O", 0.0513, 0.2013, 0.4825], ["O", 0.3157, 0.5719, 0.6809], ["La", 0.2001, 0.6104, 0.754], ["O", 0.0778, 0.5401, 0.5802], ["O", 0.1801, 0.1941, 0.5672], ["La", 0.9371, 0.1319, 0.5669], ["O", 0.424, 0.955, 0.3145], ["O", 0.6597, 0.347, 0.3481], ["O", 0.8483, 0.9586, 0.3807], ["O", 0.9158, 0.6531, 0.552], ["O", 0.1988, 0.7713, 0.3587], ["O", 0.5593, 0.0385, 0.5095], ["O", 0.5354, 0.5782, 0.3908], ["O", 0.0655, 0.739, 0.4497], ["O", 0.0401, 0.2844, 0.631], ["Ta", 0.6067, 0.1098, 0.5773], ["Ta", 0.9939, 0.6733, 0.3807], ["La", 0.9036, 0.3797, 0.6487], ["O", 0.6725, 0.184, 0.6578], ["La", 0.8005, 0.866, 0.7736], ["H", 0.346, 0.9917, 0.185], ["H", 0.7505, 0.234, 0.2754], ["H", 0.8027, 0.8782, 0.2304], ["H", 0.5424, 0.5529, 0.2439], ["H", 0.6157, 0.3019, 0.8603], ["H", 0.9396, 0.2207, 0.9159], ["H", 0.0647, 0.2802, 0.8755], ["H", 0.4854, 0.3727, 0.9157]]}, "structure_after_r2scan": {"lattice_angstrom": [[11.0, 0.0, 0.0], [-5.5, 9.526, 0.0], [0.0, 0.0, 25.611]], "sites_fractional": [["Mo", 0.2159, 0.6422, 0.0644], ["S", 0.8821, 0.3099, 0.0023], ["S", 0.8815, 0.3091, 0.1244], ["Mo", 0.3812, 0.9759, 0.0635], ["S", 0.0508, 0.6415, 0.0033], ["S", 0.0482, 0.6425, 0.125], ["Mo", 0.2136, 0.1416, 0.063], ["S", 0.8813, 0.8094, 0.0023], ["S", 0.8813, 0.8086, 0.1245], ["Mo", 0.3811, 0.4754, 0.0634], ["S", 0.0469, 0.142, 0.0024], ["S", 0.0482, 0.1422, 0.1245], ["Mo", 0.548, 0.8097, 0.064], ["S", 0.2149, 0.4762, 0.0025], ["S", 0.215, 0.4746, 0.125], ["Mo", 0.5484, 0.3099, 0.0627], ["S", 0.2139, 0.9743, 0.002], ["S", 0.2124, 0.975, 0.1235], ["Mo", 0.7149, 0.6431, 0.0633], ["S", 0.3799, 0.3081, 0.0026], ["S", 0.3813, 0.3082, 0.1241], ["Mo", 0.8812, 0.9754, 0.0637], ["S", 0.5474, 0.6439, 0.0027], ["S", 0.5479, 0.6419, 0.1246], ["Mo", 0.7152, 0.1432, 0.063], ["S", 0.3815, 0.8091, 0.0031], ["S", 0.3822, 0.8104, 0.125], ["Mo", 0.8822, 0.4761, 0.0636], ["S", 0.5477, 0.1421, 0.0019], ["S", 0.5494, 0.1445, 0.1234], ["Mo", 0.0473, 0.8079, 0.063], ["S", 0.7167, 0.4773, 0.0021], ["S", 0.7145, 0.476, 0.1241], ["Mo", 0.0482, 0.3091, 0.0636], ["S", 0.7146, 0.9755, 0.0026], ["S", 0.715, 0.9775, 0.1247], ["O", 0.8822, 0.6937, 0.789], ["O", 0.2657, 0.5529, 0.3669], ["La", 0.764, 0.5915, 0.8677], ["O", 0.7194, 0.8432, 0.2498], ["O", 0.5551, 0.8325, 0.3385], ["O", 0.5042, 0.1155, 0.4034], ["O", 0.6695, 0.9774, 0.5966], ["O", 0.8735, 0.476, 0.4791], ["Ta", 0.052, 0.6233, 0.5139], ["Ta", 0.1629, 0.2684, 0.7762], ["La", 0.6812, 0.4516, 0.5442], ["Ta", 0.8274, 0.5916, 0.7257], ["O", 0.1582, 0.5557, 0.476], ["O", 0.0809, 0.8368, 0.6299], ["O", 0.7836, 0.2442, 0.4157], ["Ta", 0.884, 0.7462, 0.6163], ["La", 0.1936, 0.949, 0.724], ["O", 0.3682, 0.1791, 0.3098], ["La", 0.0427, 0.3707, 0.4133], ["O", 0.2222, 0.3446, 0.8421], ["La", 0.4246, 0.5957, 0.8647], ["Ta", 0.2165, 0.2495, 0.4949], ["O", 0.2119, 0.8052, 0.5321], ["O", 0.4279, 0.0908, 0.7395], ["O", 0.6686, 0.7313, 0.8451], ["O", 0.7604, 0.3932, 0.7387], ["Ta", 0.1196, 0.6888, 0.865], ["Ta", 0.0247, 0.0502, 0.3479], ["O", 0.2761, 0.1452, 0.6596], ["O", 0.7842, 0.5421, 0.6447], ["La", 0.3673, 0.3932, 0.3496], ["Ta", 0.4784, 0.5829, 0.7117], ["O", 0.4134, 0.8138, 0.4232], ["O", 0.1005, 0.2437, 0.3504], ["O", 0.2754, 0.1181, 0.489], ["O", 0.34, 0.4119, 0.5333], ["O", 0.4445, 0.6988, 0.5683], ["O", 0.859, 0.8975, 0.5919], ["O", 0.2991, 0.8109, 0.7037], ["La", 0.1977, 0.9225, 0.2861], ["Ta", 0.6394, 0.801, 0.5661], ["La", 0.255, 0.3579, 0.6245], ["La", 0.5452, 0.9777, 0.7066], ["O", 0.9504, 0.767, 0.3252], ["O", 0.4209, 0.9702, 0.6163], ["O", 0.5226, 0.4646, 0.8992], ["O", 0.3998, 0.6111, 0.7779], ["La", 0.2521, 0.0329, 0.5813], ["O", 0.0464, 0.0192, 0.2788], ["O", 0.5986, 0.7755, 0.7015], ["O", 0.3296, 0.7241, 0.2739], ["La", 0.8222, 0.2734, 0.8028], ["O", 0.267, 0.6736, 0.8947], ["O", 0.3209, 0.3516, 0.7344], ["Ta", 0.7371, 0.3951, 0.4184], ["La", 0.6524, 0.9969, 0.4257], ["O", 0.9608, 0.2329, 0.8765], ["O", 0.7918, 0.5988, 0.4044], ["O", 0.9927, 0.7187, 0.9035], ["O", 0.0106, 0.5191, 0.8315], ["O", 0.3685, 0.9772, 0.2182], ["O", 0.6633, 0.1607, 0.2846], ["Ta", 0.3507, 0.7402, 0.3471], ["La", 0.4033, 0.6078, 0.4673], ["La", 0.515, 0.2894, 0.6891], ["La", 0.2923, 0.9388, 0.4457], ["Ta", 0.5187, 0.1642, 0.3336], ["O", 0.9453, 0.4968, 0.3703], ["O", 0.7286, 0.0445, 0.772], ["O", 0.6965, 0.3427, 0.8601], ["La", 0.7001, 0.7193, 0.3387], ["O", 0.2712, 0.3668, 0.4345], ["O", 0.675, 0.6508, 0.5783], ["O", 0.6596, 0.8372, 0.4955], ["O", 0.6242, 0.5462, 0.741], ["O", 0.5948, 0.3634, 0.4629], ["O", 0.0043, 0.6061, 0.7066], ["O", 0.1953, 0.8031, 0.8075], ["La", 0.2698, 0.725, 0.6168], ["O", 0.8655, 0.7759, 0.6931], ["O", 0.0678, 0.0713, 0.7718], ["O", 0.5153, 0.5411, 0.2841], ["O", 0.0439, 0.3362, 0.755], ["O", 0.4837, 0.4786, 0.6528], ["O", 0.7792, 0.2672, 0.5668], ["La", 0.5447, 0.9089, 0.2507], ["O", 0.1485, 0.0063, 0.3803], ["O", 0.5099, 0.2339, 0.5823], ["O", 0.0247, 0.2033, 0.4802], ["O", 0.3024, 0.5637, 0.6779], ["La", 0.1879, 0.6076, 0.7523], ["O", 0.0619, 0.5422, 0.579], ["O", 0.1386, 0.1649, 0.5645], ["La", 0.9115, 0.1323, 0.5637], ["O", 0.4224, 0.9637, 0.3203], ["O", 0.6426, 0.3606, 0.3497], ["O", 0.8404, 0.9632, 0.3756], ["O", 0.9144, 0.6668, 0.553], ["O", 0.1895, 0.7724, 0.3597], ["O", 0.5445, 0.0415, 0.5104], ["O", 0.5239, 0.5868, 0.3967], ["O", 0.0532, 0.7481, 0.4503], ["O", 0.0119, 0.2706, 0.6325], ["Ta", 0.5897, 0.1109, 0.5784], ["Ta", 0.9835, 0.6791, 0.382], ["La", 0.8909, 0.3804, 0.6503], ["O", 0.6587, 0.1854, 0.6592], ["La", 0.7897, 0.8686, 0.7711], ["H", 0.3944, 0.0619, 0.1991], ["H", 0.7533, 0.2454, 0.283], ["H", 0.8184, 0.894, 0.2416], ["H", 0.5254, 0.5649, 0.2477], ["H", 0.5963, 0.2845, 0.8635], ["H", 0.9373, 0.1756, 0.9075], ["H", 0.0654, 0.2822, 0.8725], ["H", 0.4619, 0.3668, 0.9067]]}, "definitions": "The barrier for holes is the channel's valence edge less the insulator's, and that for electrons is the insulator's conduction edge less the channel's. By our own rule, the glass's valence edge passes over one filled level for every 20 anions, which in oxides usually puts it 0.2 to 0.7 eV under the highest, and with nitrogen can put it further. Its conduction edge passes over up to as many empty levels that are spread over fewer than ten atoms.", "run_times": ["r²SCAN and HSE06 on the channel in our DFT code, 2 runs (3 to 12 atoms): 8 to 30 s each on 16 vCPUs (AMD EPYC, Intel Xeon).", "melt, quench and vibrations of the glass with PET-MAD, 6 runs (93 atoms): 707 to 1,874 s each on 4 vCPUs (AMD EPYC, Intel Xeon).", "r²SCAN relaxation of the glass in our DFT code, 6 runs (93 atoms): 169 to 746 s each on 16 vCPUs (AMD EPYC, Intel Xeon).", "levels of the glass in our DFT code, once with HSE06 and twice with dielectric-dependent PBE0, 6 runs (93 atoms): 213 to 417 s each on 16 vCPUs (AMD EPYC, Intel Xeon).", "melt and quench of the film with PET-MAD, 16 runs (116 atoms): 1,809 to 2,712 s each on 4 vCPUs (AMD EPYC).", "relaxation of the sheet on the film with PET-MAD and D3, 16 runs (152 atoms): 348 to 884 s each on 4 vCPUs (AMD EPYC).", "r²SCAN+rVV10 relaxation of the stack in our DFT code, 16 runs (152 atoms): 69 to 183 s each on 16 vCPUs (AMD EPYC, Intel Xeon)."]}